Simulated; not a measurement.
{"material": "YPt₂ on In₂AsP(110)", "family": "metallic compounds on III–V and II–VI semiconductors", "design": {"semiconductor": "In2AsP", "face": "(110)", "contact": "YPt2"}, "name": "YPt₂ on In₂AsP(110)", "semiconductor": "In2AsP", "semiconductor_face": "(110)", "contact": "YPt2", "contact_structure": "relaxed from COD 2310882", "contact_space_group": "Fd-3m", "spin": "none, so any magnetic order is left out", "terminating_element": null, "segregated_element": null, "method": "Periodic cells of alternating semiconductor and contact, each with two interfaces and its own orientation of the contact, which takes the strain. The learned potential PET-MAD chose each cell's endings and arrangement. Our DFT code then relaxed all but the semiconductor's middle in r²SCAN (PAW, 480 eV). A barrier joins r²SCAN's Fermi level to the bulk's HSE06 band edges through the electrostatic potential in that middle, with spin–orbit coupling in the valence edge. It and the interface energy are means of the cell's two interfaces. The interface energy is against the bulk semiconductor and the strained contact, whose strain energy is the learned potential's, at the chemical potentials given, which are in the middle of any range that is left free, and against the pure element for any added atoms. That with no reservoir has each cell at the potentials that favour it least, of those that the two crystals allow with the difference between the two mixed elements held as given. A relaxation has settled once its forces are under 0.12 eV/Å and the next step promises under 0.03 eV, or once they are under 0.35 eV/Å and two steps have gained under 0.03 eV.", "check_against_measurements": {"summary": "This method failed its comparison with measurements on such contacts. Against 47 published barriers of cleanly laid contacts on III–V crystals, nearly all pure metals and two on an antimony-covered face, it was 0.30 eV off (root mean square), and 0.19 eV too low on average. The difference between two contacts on one crystal was 0.22 eV off, which is worse than the 0.17 eV of predicting none, though the difference between two semiconductors under one metal did beat that. These compounds, the ordered alloys and interface energies are unchecked. So these values are this method's, and aren't known to be a real contact's.", "properties": {}}, "notes": ["arsenic's chemical potential is against its layers as r²SCAN relaxed them, which lie much further apart than in grey arsenic", "every interface is clean and at 0 K; the search lets the outer 3 to 4 Å of each crystal mix, which for a reactive metal can take up most or all of the contact, as that may be only 11 Å thick", "the search is short and can miss the lowest arrangement, and the barriers have no image lowering or band bending", "the k-mesh is shifted to leave out the zone's centre, so states at a band's very edge aren't sampled; a negative barrier means that the Fermi level lies in the band, and its size is rough", "VASP supplied the band edges' small steps from the k-mesh to the true extrema, and the spin–orbit shift", "the two mixed elements' chemical potentials differ as the energies of formation of InAs and InP do, or as nearly as the contact allows", "In₂AsP is an ordered crystal, which stands for the alloy with equal parts"], "caution": "Some of these results are doubtful; see the notes after them.", "electron_barrier_eV": -0.3, "hole_barrier_eV": 1.05, "hse06_band_gap_eV": 0.75, "interface_energy_J_per_m2": 0.19, "interface_energy_with_no_reservoir_J_per_m2": 1.09, "values_are": "means over the cells", "cells_without_a_result": 0, "barrier_standard_error_eV": 0.24, "barrier_standard_error_is": "from the difference between a cell's two interfaces", "chemical_potentials_against_the_elements_eV": {"In": -0.37, "As": -0.39, "P": -0.37, "Y": -1.78, "Pt": -0.89}, "cells": [{"contact_face": "(110)", "contact_strains_percent": [-3.8, -3.9], "area_angstrom2": 76.5, "formula": "As18In34P20Pt36Y22", "electron_barrier_eV": -0.3, "hole_barrier_eV": 1.05, "interface_energy_J_per_m2": 0.19, "rough_electron_barriers_at_the_semiconductors_upper_and_lower_faces_from_the_field_in_its_middle_eV": [-0.53, -0.06], "k_mesh": [4, 4, 1], "largest_force_eV_per_angstrom": 0.096, "relaxation_settled": true, "thickest_mixed_layer_angstrom": 3.0, "contact_atoms": 58, "contact_atoms_over_3.6_angstrom_from_the_semiconductors": 33, "structure_from_the_learned_potential": {"lattice_angstrom": [[4.248, 6.001, 0.0], [-8.496, 6.001, 0.0], [0.916, -3.058, 39.616]], "species": ["Pt", "Y", "Pt", "Y", "Y", "Pt", "Pt", "Y", "Pt", "Pt", "Pt", "Pt", "P", "Y", "Y", "Pt", "Pt", "Pt", "Y", "Pt", "As", "In", "P", "Y", "Y", "As", "In", "In", "In", "As", "P", "In", "In", "P", "In", "P", "As", "As", "As", "In", "In", "In", "In", "P", "In", "P", "In", "P", "As", "As", "As", "In", "In", "In", "In", "P", "In", "P", "In", "P", "As", "As", "As", "In", "In", "In", "In", "P", "In", "P", "In", "P", "In", "As", "In", "In", "As", "As", "P", "In", "In", "P", "In", "P", "As", "In", "In", "As", "In", "As", "Y", "Pt", "P", "P", "P", "Y", "Y", "Y", "Pt", "Pt", "Pt", "Y", "Pt", "Pt", "Pt", "Pt", "Y", "Y", "Pt", "Y", "Pt", "Pt", "Y", "Pt", "Pt", "Pt", "Pt", "Pt", "Y", "Y", "Y", "Y", "Pt", "Pt", "Pt", "Pt", "Pt", "Pt", "Pt", "Pt"], "cartesian_positions_angstrom": [[-3.332, 4.676, -16.041], [-1.685, 9.236, -15.981], [0.974, 1.739, -15.852], [-4.951, 9.255, -15.937], [-0.564, 6.082, -15.934], [-1.199, 3.245, -15.699], [-5.369, 6.304, -15.825], [2.764, 6.547, -14.964], [1.072, 4.153, -14.661], [-2.967, 6.955, -14.687], [-3.507, 2.584, -14.396], [-7.415, 5.33, -14.376], [-1.164, 7.74, -13.285], [-4.779, 4.89, -13.23], [-6.534, 7.947, -13.123], [-3.202, 9.014, -12.976], [3.044, 4.644, -12.915], [0.633, 6.17, -12.914], [-1.177, 3.869, -12.724], [-3.638, 2.666, -11.558], [-4.339, 7.241, -11.508], [-7.411, 5.252, -11.378], [0.1, 1.839, -11.073], [2.172, 6.054, -10.525], [-1.965, 8.063, -10.21], [-0.614, 5.4, -10.026], [-4.49, 4.852, -10.035], [-6.202, 8.388, -9.723], [-1.947, 3.172, -9.505], [-4.344, 10.222, -9.281], [2.138, 7.509, -7.524], [-4.149, 5.994, -7.461], [-0.122, 6.102, -7.425], [-2.146, 7.625, -7.452], [0.015, 0.029, -7.377], [-6.346, 7.398, -7.384], [-4.248, 4.501, -5.309], [-4.248, 10.502, -5.309], [0.0, 4.501, -5.309], [-2.124, 8.954, -5.309], [-6.372, 8.954, -5.309], [-2.124, 2.953, -5.309], [-4.248, 6.048, -3.186], [-2.124, 7.501, -3.186], [0.0, 0.047, -3.186], [-6.372, 7.501, -3.186], [0.0, 6.048, -3.186], [-2.124, 1.5, -3.186], [-4.248, 4.501, -1.062], [-4.248, 10.502, -1.062], [0.0, 4.501, -1.062], [-2.124, 8.954, -1.062], [-6.372, 8.954, -1.062], [-2.124, 2.953, -1.062], [-4.248, 6.048, 1.062], [-2.124, 7.501, 1.062], [0.0, 0.047, 1.062], [-6.372, 7.501, 1.062], [0.0, 6.048, 1.062], [-2.124, 1.5, 1.062], [-4.248, 4.501, 3.186], [-4.248, 10.502, 3.186], [0.0, 4.501, 3.186], [-2.124, 8.954, 3.186], [-6.372, 8.954, 3.186], [-2.124, 2.953, 3.186], [-4.248, 6.048, 5.309], [-2.124, 7.501, 5.309], [0.0, 0.047, 5.309], [-6.372, 7.501, 5.309], [0.0, 6.048, 5.309], [-2.124, 1.5, 5.309], [-2.131, 2.984, 7.356], [0.004, 4.475, 7.387], [-2.142, 8.961, 7.431], [-6.367, 8.917, 7.446], [-4.252, 4.508, 7.462], [-4.265, 10.493, 7.487], [2.114, 7.479, 9.409], [0.016, 6.053, 9.437], [-4.27, 6.068, 9.553], [-6.397, 7.459, 9.593], [4.21, 6.01, 9.634], [-2.118, 7.561, 9.728], [-0.037, 4.301, 11.451], [-2.364, 2.76, 11.548], [-2.323, 9.399, 11.708], [-4.222, 4.632, 11.812], [-6.296, 8.775, 11.807], [-4.498, 10.738, 11.934], [-1.918, 6.364, 12.435], [0.902, 6.106, 12.85], [-1.74, 1.554, 13.709], [-6.391, 7.297, 14.036], [-2.173, 8.555, 14.339], [-0.494, 3.952, 14.408], [-4.78, 4.962, 14.691], [-4.591, 11.411, 14.872], [-4.301, 7.813, 15.106], [-2.137, 6.126, 15.218], [1.904, 3.225, 15.409], [0.446, 7.564, 15.486], [-6.508, 6.671, 16.444], [-2.524, 3.985, 16.658], [-2.373, 8.244, 16.933], [1.531, 5.323, 16.865], [0.131, 2.896, 17.699], [-4.994, 9.252, 17.966], [3.962, 6.078, 17.834], [-4.069, 6.068, 17.962], [-2.399, 1.639, 18.15], [-0.266, 9.116, 18.309], [-0.805, 6.116, 18.266], [-6.638, 4.618, 18.17], [2.024, 5.458, 19.652], [-2.446, 8.447, 19.666], [-2.276, 3.958, 19.453], [-6.639, 7.013, 19.237], [-0.724, 1.683, 20.758], [-5.08, 4.681, 20.862], [-4.12, 10.435, 21.172], [0.286, 7.649, 20.949], [-0.199, 4.73, 20.953], [-4.588, 7.525, 20.907], [-2.379, 6.162, 20.974], [1.814, 3.097, 20.836], [-2.405, 3.838, 22.188], [-6.82, 6.754, 22.121], [-2.443, 8.381, 22.452], [1.922, 5.221, 22.477]]}, "structure_relaxed_in_r2scan": {"lattice_angstrom": [[4.248, 6.001, 0.0], [-8.496, 6.001, 0.0], [0.888, -3.049, 39.628]], "species": ["Pt", "Y", "Pt", "Y", "Y", "Pt", "Pt", "Y", "Pt", "Pt", "Pt", "Pt", "P", "Y", "Y", "Pt", "Pt", "Pt", "Y", "Pt", "As", "In", "P", "Y", "Y", "As", "In", "In", "In", "As", "P", "In", "In", "P", "In", "P", "As", "As", "As", "In", "In", "In", "In", "P", "In", "P", "In", "P", "As", "As", "As", "In", "In", "In", "In", "P", "In", "P", "In", "P", "As", "As", "As", "In", "In", "In", "In", "P", "In", "P", "In", "P", "In", "As", "In", "In", "As", "As", "P", "In", "In", "P", "In", "P", "As", "In", "In", "As", "In", "As", "Y", "Pt", "P", "P", "P", "Y", "Y", "Y", "Pt", "Pt", "Pt", "Y", "Pt", "Pt", "Pt", "Pt", "Y", "Y", "Pt", "Y", "Pt", "Pt", "Y", "Pt", "Pt", "Pt", "Pt", "Pt", "Y", "Y", "Y", "Y", "Pt", "Pt", "Pt", "Pt", "Pt", "Pt", "Pt", "Pt"], "cartesian_positions_angstrom": [[-3.315, 4.668, -16.064], [-1.66, 9.201, -15.997], [0.984, 1.719, -15.844], [-4.937, 9.238, -15.928], [-0.54, 6.073, -15.932], [-1.185, 3.246, -15.65], [-5.348, 6.298, -15.816], [2.782, 6.562, -14.926], [1.1, 4.148, -14.661], [-2.933, 6.93, -14.643], [-3.494, 2.603, -14.366], [-7.401, 5.294, -14.372], [-1.149, 7.744, -13.24], [-4.769, 4.899, -13.256], [-6.569, 7.929, -13.098], [-3.298, 8.992, -12.993], [3.048, 4.64, -12.912], [0.677, 6.179, -12.927], [-1.195, 3.932, -12.7], [-3.636, 2.656, -11.56], [-4.394, 7.205, -11.471], [-7.424, 5.271, -11.429], [0.116, 1.897, -11.025], [2.203, 6.09, -10.538], [-1.999, 8.036, -10.253], [-0.622, 5.43, -10.014], [-4.566, 4.8, -10.049], [-6.209, 8.45, -9.707], [-1.97, 3.182, -9.514], [-4.31, 10.239, -9.277], [2.133, 7.518, -7.491], [-4.158, 5.968, -7.504], [-0.12, 6.119, -7.438], [-2.156, 7.624, -7.449], [0.014, 0.052, -7.393], [-6.336, 7.41, -7.372], [-4.248, 4.501, -5.309], [-4.248, 10.502, -5.309], [0.0, 4.501, -5.309], [-2.124, 8.954, -5.309], [-6.372, 8.954, -5.309], [-2.124, 2.953, -5.309], [-4.248, 6.048, -3.186], [-2.124, 7.501, -3.186], [0.0, 0.047, -3.186], [-6.372, 7.501, -3.186], [0.0, 6.048, -3.186], [-2.124, 1.5, -3.186], [-4.248, 4.501, -1.062], [-4.248, 10.502, -1.062], [0.0, 4.501, -1.062], [-2.124, 8.954, -1.062], [-6.372, 8.954, -1.062], [-2.124, 2.953, -1.062], [-4.248, 6.048, 1.062], [-2.124, 7.501, 1.062], [0.0, 0.047, 1.062], [-6.372, 7.501, 1.062], [0.0, 6.048, 1.062], [-2.124, 1.5, 1.062], [-4.248, 4.501, 3.186], [-4.248, 10.502, 3.186], [0.0, 4.501, 3.186], [-2.124, 8.954, 3.186], [-6.372, 8.954, 3.186], [-2.124, 2.953, 3.186], [-4.248, 6.048, 5.309], [-2.124, 7.501, 5.309], [0.0, 0.047, 5.309], [-6.372, 7.501, 5.309], [0.0, 6.048, 5.309], [-2.124, 1.5, 5.309], [-2.136, 2.988, 7.37], [0.01, 4.469, 7.372], [-2.14, 8.958, 7.458], [-6.359, 8.911, 7.465], [-4.257, 4.515, 7.452], [-4.262, 10.502, 7.473], [2.11, 7.484, 9.411], [-0.005, 6.054, 9.435], [-4.27, 6.071, 9.57], [-6.403, 7.469, 9.592], [4.209, 6.006, 9.644], [-2.122, 7.574, 9.708], [-0.062, 4.328, 11.446], [-2.388, 2.756, 11.576], [-2.335, 9.452, 11.806], [-4.212, 4.662, 11.829], [-6.334, 8.774, 11.851], [-4.553, 10.752, 11.926], [-1.917, 6.415, 12.391], [0.927, 6.124, 12.837], [-1.712, 1.525, 13.715], [-6.371, 7.241, 13.988], [-2.144, 8.539, 14.424], [-0.521, 3.976, 14.405], [-4.81, 4.991, 14.733], [-4.532, 11.391, 14.854], [-4.287, 7.825, 15.1], [-2.114, 6.14, 15.186], [1.861, 3.175, 15.365], [0.492, 7.626, 15.512], [-6.477, 6.691, 16.457], [-2.491, 4.048, 16.685], [-2.365, 8.242, 16.948], [1.536, 5.299, 16.813], [0.146, 2.88, 17.699], [-4.984, 9.262, 17.975], [3.963, 6.07, 17.762], [-4.066, 6.093, 18.004], [-2.39, 1.634, 18.111], [-0.258, 9.111, 18.309], [-0.782, 6.115, 18.254], [-6.626, 4.621, 18.144], [2.05, 5.458, 19.636], [-2.446, 8.5, 19.693], [-2.245, 3.921, 19.473], [-6.682, 7.009, 19.231], [-0.725, 1.683, 20.766], [-5.075, 4.694, 20.875], [-4.138, 10.424, 21.223], [0.28, 7.655, 20.94], [-0.192, 4.755, 20.964], [-4.604, 7.523, 20.909], [-2.386, 6.164, 20.919], [1.798, 3.092, 20.839], [-2.417, 3.861, 22.216], [-6.846, 6.747, 22.122], [-2.438, 8.352, 22.458], [1.927, 5.193, 22.508]]}}], "notes_on_the_results": {"notes": ["in cell 1 the two interfaces together are rich in the semiconductor's anions, as the search could choose among a face's endings and add atoms; a real contact with fewer to draw on could have another barrier", "at electron barriers under 0.10 eV the Fermi level is inside r²SCAN's own conduction band, whose electrons may hold the barrier up", "in its cell the two crystals have mixed, so the interface isn't abrupt: the barrier there is that of the mixed layer found, and not of the contact's own crystal and face, and the interface energy includes the heat of that reaction, as far as this thin cell and short search let it go", "the search could add or remove atoms at the chemical potentials given, as if from a reservoir, and the interface energy includes what that gained; had the two crystals been their only source, with pure elements left over or the alloy's proportions shifted, the same cells would give 1.09 J/m², or less if those elements reacted in turn"]}, "run_times": ["structure search with the learned potential PET-MAD (130 atoms): 683 s on 16 vCPUs (AMD EPYC).", "r²SCAN relaxation in our DFT code (130 atoms): 323 s on 16 vCPUs (Intel Xeon).", "r²SCAN single point in our DFT code (130 atoms): 1,135 s on 16 vCPUs (AMD EPYC)."]}